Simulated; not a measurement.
{"formula": "MnSiO3", "space_group": "P-1", "property": "orbital make-up of the electronic states", "method": {"name": "r²SCAN+U (U = 1.7 eV on Mn), with Löwdin's projections of the states", "program": "our DFT code", "known_error": "In our tests on eleven compounds of Cr to Ni, VASP's U, which acts on other orbitals than our DFT code's, gave the d states 1 to 9 points more of the valence edge, in one made the lowest empty state another band's, and moved the d states' centre up by up to 0.4 eV and the anion's p down by up to 0.6 in the five where those were compared, while another choice of orbitals often changes a share by 10 to 60% of itself."}, "notes": ["Our DFT code projects the states on free atoms' orbitals, made orthogonal by Löwdin's method, and our own script averages over energy, so counts and shares are approximate.", "A shell's centre is the mean energy of the middle 80% of its filled states, over all its element's atoms, and its marks are the means around their 10% and 90% points. Its count includes its share of the bonds, so a formally empty shell has one too.", "What a shell has below the lowest energy that is counted, as in the 2s bands of N, O and F, is left out, so its count can be short.", "Energies are from the valence-band top, and states are counted down to −12 eV. A shell may have gaps between its marks, so its centre is a mean and needn't be a level. Weight in a distant band can pull a mark far out, and the centre too.", "The U lowers the filled states of the shell that it acts on and raises the empty ones, so these figures depend on its size.", "The shares of the highest filled and the lowest empty state are means over any states that are degenerate with them. Those within 0.3 eV can differ, since a flatter band nearby can outweigh that state.", "The remaining notes are on the crystal's structure and ground state.", "In our tests on oxides of divalent Mn or Ni, the gap in r²SCAN with a U was mostly too narrow, by up to 1.8 eV.", "r²SCAN+U can choose the wrong magnetic order, or give one to a crystal that really has none."], "caution": "Some of these results are doubtful; see the notes after them.", "values": {"filled_shells": {"Mn 3d": {"electrons_per_atom": 5.2, "centre_eV": -2.27, "lower_mark_eV": -4.8, "upper_mark_eV": -0.4}, "Si 3p": {"electrons_per_atom": 0.9, "centre_eV": -5.8, "lower_mark_eV": -8.2, "upper_mark_eV": -3.0}, "O 2p": {"electrons_per_atom": 5.2, "centre_eV": -4.13, "lower_mark_eV": -7.2, "upper_mark_eV": -1.7}}, "shares_within_0.3_eV_of_the_valence_band_top_percent": {"Mn 3d": 54, "O 2p": 41, "Si 3p": 1, "the rest": 4}, "shares_within_0.3_eV_of_the_conduction_band_bottom_percent": {"Mn 3d": 4, "O 2p": 3, "Si 3p": 1, "the rest": 92}, "shares_of_the_highest_filled_state_percent": {"Mn 3d": 53, "O 2p": 43, "Si 3p": 1, "the rest": 3}, "shares_of_the_lowest_empty_state_percent": {"Mn 3d": 3, "O 2p": 1, "Si 3p": 1, "the rest": 95}, "other_spins_edge_below_the_valence_band_top_eV": 0.0, "other_spins_edge_above_the_conduction_band_bottom_eV": 0.16, "top_and_bottom_have_opposite_spins": true}, "structure": {"cell": {"a": 6.706, "b": 7.642, "c": 11.86, "alpha": 105.6, "beta": 92.3, "gamma": 94.4}, "sites": [["Mn", "2i", 0.0285, 0.1229, 0.1467], ["Mn", "2i", 0.1296, 0.316, 0.4455], ["Mn", "2i", 0.1851, 0.5089, 0.7292], ["Mn", "2i", 0.2004, 0.6986, 0.0278], ["Mn", "2i", 0.3464, 0.9657, 0.2925], ["Si", "2i", 0.1507, 0.076, 0.6538], ["Si", "2i", 0.2456, 0.2545, 0.9091], ["Si", "2i", 0.2989, 0.5486, 0.2662], ["Si", "2i", 0.3628, 0.7404, 0.5335], ["Si", "2i", 0.4967, 0.2237, 0.1226], ["O", "2i", 0.0426, 0.0441, 0.3187], ["O", "2i", 0.0587, 0.1544, 0.9587], ["O", "2i", 0.1063, 0.2515, 0.6107], ["O", "2i", 0.11, 0.4053, 0.2689], ["O", "2i", 0.1858, 0.4511, 0.9032], ["O", "2i", 0.1954, 0.5995, 0.5658], ["O", "2i", 0.2603, 0.6961, 0.1951], ["O", "2i", 0.2664, 0.7982, 0.8704], ["O", "2i", 0.2824, 0.9449, 0.5589], ["O", "2i", 0.2984, 0.1398, 0.7765], ["O", "2i", 0.339, 0.0696, 0.1435], ["O", "2i", 0.3897, 0.6762, 0.3932], ["O", "2i", 0.4196, 0.23, 0.3997], ["O", "2i", 0.4481, 0.2587, 0.9927], ["O", "2i", 0.484, 0.4265, 0.2161]], "relaxed_in": "r²SCAN+U (U = 1.7 eV on Mn)", "starting_structure": "a measured one from the Crystallography Open Database"}, "ground_state": {"method": "r²SCAN+U", "program": "our DFT code", "energy_above_hull_meV_per_atom": 0, "magnetic_order": "ferrimagnetic", "kind_of_order_is_decided_in_this_method": false}, "notes_on_the_results": {"notes": ["The rest of the states lies in shells that aren't named, such as most elements' outer s, or in no orbital, as between the atoms. At the conduction-band bottom it is so large that the named shells are a poor description. Most metals' empty p shells aren't projected on, so their neighbours' counts and shares take in part of that weight.", "The remaining notes are on the crystal's structure and ground state.", "The magnetic order is undecided, since the lowest states are too close to rank with confidence.", "The gap depends on the order: in r²SCAN+U and on the same k-points, another state, with opposed spins and no net moment, has a gap that is 0.08 eV wider."]}, "run_times": {"this_property": ["Our DFT code, r²SCAN+U single point with density of states (50 atoms, 48 k-points, 360-point k-mesh for the density of states, spin-polarised): 21 min on 16 vCPUs (AMD EPYC)."]}}